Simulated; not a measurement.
{"title": "A matched pair for the selective deposition of TiN: TiI₄, with no inhibitor, on Cu(111) and on SiOCH", "precursor": "TiI₄ [titanium tetraiodide]", "series": ["Selective deposition: each precursor, with no inhibitor, on two surfaces. The first is bare Cu(111), and the second is methylated amorphous SiO₂ (a model of SiOCH), with 2.8 Si–CH₃ and 1.4 OH per nm²"], "method": "Plane-wave PAW DFT, on periodic slabs. Learned potentials quenched any glass and proposed the poses and paths, and r²SCAN+rVV10 refined the lowest, so it gives the structures, bond lengths and charges. The other functionals' energies are single points on those structures, with hybrids only where the slab has a gap. A lower pose or path may exist, and only a few sorts of first reaction were searched.", "known_errors": "Such calculations failed our test of whether they predict a measured selectivity. A kinetic rule, which we fixed beforehand, turned their energies into a call of growth on one surface, on the other, or with no selectivity. It was right for 22 of 50 published cases (44%), where always saying “no selectivity” is right for 25. Of the 25 selective cases it got 6 and had 3 backwards, and it called 9 of the other 25 selective. Where all the functionals agreed it was right for 19 of 38. On 24 further cases it got 11, as does that same guess. This tests the slabs, the energies and that rule together, and says nothing of any one energy's accuracy. The simpler comparisons of rates that are given here weren't tested themselves, and neither they nor the methods' agreement should be read as a forecast of whether or where a film grows. Each surface is one small, ideal patch, which is taken to stay as it is. A rate is that of the most reactive site that was found, however scarce, so a face with few such sites can seem as reactive as one with many. Steps, grain boundaries, dirt, later reactions, the precursor's decomposition in the gas and the growth of nuclei are left out, so a ratio of first steps' rates isn't a film's selectivity. This method's transition states missed our check against measurements: r²SCAN+rVV10 put 18 of 19, mostly of small molecules on silicon and metals, lower against the gas than experiments do, and was off by 0.38 eV on average (76% of their mean size, or 3.7 decades in a rate at 250 °C), and rev-vdW-DF2 by 0.30 eV (59%). A second check judged r²SCAN+rVV10's mean errors by pass marks that we fixed beforehand. Its measurements are mostly of small molecules, and its desorptions mostly of weakly bound ones, near 200 K. The 55 free-energy barriers to desorption from metals were 22% off, mostly too high, which passes, but is no better than guessing one value for all (rev-vdW-DF2 was 30% off, mostly too low, and misses). Without Au and Ag r²SCAN+rVV10's error is 32%, which would miss. The 31 on bare oxides and graphite were 18% off, which passes (rev-vdW-DF2 was 29% off, and misses). The 20 prefactors of desorption were 1.5 decades off, mostly too high, which only just passes, but is no better than guessing one value for all. The 16 free-energy barriers to a first reaction on metals were 26% off, mostly too low, which misses (rev-vdW-DF2 was 26% off, mostly too low, and misses). The 14 free-energy barriers to a layer's decomposition on metals were 51% off, mostly too high, which misses, and is no better than guessing one value for all (rev-vdW-DF2 was 50% off, and misses). The worst was four times too high, in a perfect layer that left its fragments no free site, and 3 more layers gave no value. The 10 chances that a precursor reacts at a collision were 4.2 decades off, too high in 8, which misses, and is no better than guessing one value for all (rev-vdW-DF2 was 4.0 decades off, too high in 8, and misses). About half of those references are our estimates from the dose that saturates a face, whereas the calculation is for its best site. The 12 chances that H₂ or CH₄ reacts at a collision with a metal were 1.6 decades off, too high in 12, which passes (rev-vdW-DF2 was 1.0 decades off, too high in 10, and passes). The 43 full layers' densities were 27% off, which misses. On metals the outcome was right for 42 of 43 molecules that react on heating, and 18 of 27 that leave whole, which misses. Another 5 of its slowest cases hadn't ended. No rate was checked for a precursor of Mo, Ru or Hf, on a native oxide, or for any precursor on a layer. The SiOCH slab may not be in its lowest form. ", "definitions": "Energies are electronic ones, in eV, with no zero-point term. A binding energy, a top and a reaction energy count from the surface and the molecule apart, and are negative where they lie lower. A reaction's top is its highest saddle, or what stands in for one, and its products may lie higher still. Its barrier is that top above the whole molecule's bound state, as it's given. No barrier was searched between that state and the gas or a path's start, so the desorption barrier is taken as the binding's size. A reaction's values are those of the site where its path was followed, and its product may lie lower at another. A table of the fastest reaction's rates takes each method's own fastest at each temperature. A star marks what is bound to the surface, and ·H a molecule or ligand that has taken up a hydrogen.", "rates": {"about": "Rates are by transition-state theory, from each named method's energies on r²SCAN+rVV10's structures, with a value for each temperature. The spread is the range of the methods' logarithms. rev-vdW-DF2 and optB88-vdW are close kin, so their agreement shows little. Gases are ideal, with their translation, rigid rotation, symmetry number and spin. Calculated vibrations are r²SCAN+rVV10's harmonic ones, of the whole molecule and of the surface's light atoms that it engages. A small imaginary one counts as real, and any under 50 cm⁻¹ is raised to that. Every site is taken to cover 0.2 nm², to match the calculated one, to ignore its neighbours and to trap each molecule that strikes it while it's empty. Desorption follows from that by detailed balance. “At once” marks a constant over kT/h, about 10¹³ s⁻¹, where this theory fails and no spread is given. A reaction's rate is how fast an unreacted site is converted for good, if that were its only reaction. A product can fall back until its by-product leaves, or until a further step uses it up, which is assumed to take a second. Only the time that a site spends unreacted is counted, so a rate can exceed that step's. The rate includes the wait for a molecule, so it can't exceed the collisions, and methods that all reach that limit may still differ on the barrier. Tunnelling, other conformers and a weakly bound molecule's free gliding are left out, so the spread isn't the whole error. These are single steps on an ideal face, and not rates of growth.", "celsius": [250, 400, 550], "pressures_Pa": {"precursor": 10}}, "surfaces": {"Cu(111)": {"is": "bare Cu(111)", "work_function_eV": {"r²SCAN+rVV10": 4.93}}, "SiOCH": {"is": "methylated amorphous SiO₂ (a model of SiOCH), with 2.8 Si–CH₃ and 1.4 OH per nm²", "note": "This is one patch of 1.5 nm² of one glass, whose sites differ from each other and from other patches'. It has strained small rings, and hollows about 5 Å deep. Its methyls are all on top, where a real low-k film also has them inside, and often pores.", "slab's_band_edges_from_the_vacuum_eV": {"r²SCAN+rVV10": {"highest_filled": -7.73, "lowest_empty": -1.43}, "HSE06-D3(BJ)": {"highest_filled": -8.57, "lowest_empty": -1.24}}}}, "precursor_on_the_clean_surfaces": {"Cu(111)": {"cell": "0.88 nm², 64 atoms before the gas, 4×4 k-points and 510 eV", "whole_molecule": {"held_by": "3 bonds between its Ti and the face's Cu and 9 bonds between its I and the face's Cu", "shortest_distances_Å": {"its Ti to the face's Cu": 2.45, "its I to the face's Cu": 2.67}, "its_most_stretched_bond": "Ti–I, by 16%", "bader_charge_of_the_bound_molecule_e": -0.41, "binding_energy_eV": {"r²SCAN+rVV10": -3.23, "rev-vdW-DF2": -2.26, "optB88-vdW": -2.21, "spread": "1.02 eV (32%)"}, "vibrations": "calculated", "desorption": {"log10_prefactor_per_second_at_400_C": 16.7, "log10_rate_constant_per_second": {"r²SCAN+rVV10": [-13.2, -6.5, -2.3], "rev-vdW-DF2": [-3.8, 0.8, 3.6], "optB88-vdW": [-3.3, 1.2, 4.0], "spread": [9.9, 7.7, 6.3]}}}, "fastest_reaction_by_r²SCAN+rVV10_at_400_C": {"equation": "TiI₄ → TiI₃* + I*", "doubts": ["Some of these results are doubtful; see the notes after them."], "sort": "scission of its Ti–I bond", "lengths_at_its_top_Å": {"Ti–I, parting": 3.94}, "bader_charge_of_the_gas's_atoms_at_its_end_e": -0.23, "barrier_eV": {"r²SCAN+rVV10": 0.19, "rev-vdW-DF2": 0.18, "optB88-vdW": 0.16, "spread": "0.03 eV (16%)"}, "top_eV": {"r²SCAN+rVV10": -3.04, "rev-vdW-DF2": -2.08, "optB88-vdW": -2.04, "spread": "1.00 eV (33%)"}, "reaction_energy_eV": {"r²SCAN+rVV10": -3.08, "rev-vdW-DF2": -2.32, "optB88-vdW": -2.29, "spread": "0.79 eV (26%)"}, "vibrations": "calculated", "log10_prefactor_per_second_at_400_C": 12.4, "notes_on_the_results": {"doubts": ["By r²SCAN+rVV10 at 400 °C its product mostly falls back, so its rate rests on the assumed further step, and would be higher if that is quicker, as when its parts move apart on the metal or one of them desorbs."]}}, "log10_rate_of_the_fastest_reaction_per_site_per_second": {"r²SCAN+rVV10": [-1.3, -1.0, -0.8], "rev-vdW-DF2": [0.7, 0.6, 0.3], "optB88-vdW": [1.0, 0.8, 0.3], "spread": [2.3, 1.8, 1.1]}}, "SiOCH": {"cell": "1.45 nm², 109 atoms before the gas, 1×1 k-points and 540 eV", "whole_molecule": {"held_by": "no bond or hydrogen bond, going by distances", "shortest_distances_Å": {"its I to the face's H": 2.91}, "bader_charge_of_the_bound_molecule_e": 0.06, "binding_energy_eV": {"r²SCAN+rVV10": -0.6, "rev-vdW-DF2": -0.54, "optB88-vdW": -0.79, "HSE06-D3(BJ)": -0.92, "ωB97M-V": -0.69, "spread": "0.38 eV (63%)"}, "vibrations": "calculated", "desorption": {"log10_rate_constant_per_second": {"r²SCAN+rVV10": [12.6, "at once", "at once"], "rev-vdW-DF2": ["at once", "at once", "at once"], "optB88-vdW": [10.8, 12.2, 13.1], "HSE06-D3(BJ)": [9.6, 11.3, 12.3], "ωB97M-V": [11.8, 13.0, "at once"]}}}, "fastest_reaction_by_r²SCAN+rVV10_at_400_C": {"equation": "O–H* + TiI₄ → O–TiI₃* + HI", "sort": "exchange of its I with the face's O–H", "lengths_at_its_top_Å": {"O–H, parting": 1.27, "H–I, forming": 1.84, "Ti–O, forming": 1.9}, "barrier_eV": {"r²SCAN+rVV10": 0.5, "rev-vdW-DF2": 0.51, "optB88-vdW": 0.52, "HSE06-D3(BJ)": 0.54, "ωB97M-V": 0.6, "spread": "0.10 eV (20%)"}, "top_eV": {"r²SCAN+rVV10": -0.1, "rev-vdW-DF2": -0.04, "optB88-vdW": -0.27, "HSE06-D3(BJ)": -0.38, "ωB97M-V": -0.08, "spread": "0.34 eV (340%)"}, "reaction_energy_with_the_by_product_in_the_gas_eV": {"r²SCAN+rVV10": -0.45, "rev-vdW-DF2": -0.43, "optB88-vdW": -0.62, "HSE06-D3(BJ)": -0.72, "ωB97M-V": -0.68, "spread": "0.29 eV (64%)"}, "desorption_barrier_of_the_by_product_eV": {"r²SCAN+rVV10": 0.22, "rev-vdW-DF2": 0.19, "optB88-vdW": 0.28, "HSE06-D3(BJ)": 0.31, "ωB97M-V": 0.26, "spread": "0.12 eV (55%)"}, "vibrations": "calculated", "log10_prefactor_per_second_at_400_C": 12.3}, "log10_rate_of_the_fastest_reaction_per_site_per_second": {"r²SCAN+rVV10": [0.4, 0.1, -0.1], "rev-vdW-DF2": [-0.2, -0.4, -0.5], "optB88-vdW": [2.1, 1.4, 1.0], "HSE06-D3(BJ)": [3.1, 2.2, 1.6], "ωB97M-V": [0.3, 0.0, -0.2], "spread": [3.3, 2.6, 2.1]}}}, "comparison": {"about": "These are calculated steps on ideal slabs, and no forecast of whether or where a film grows, even where the methods agree. A rule that we built on such steps called 22 of 50 published cases of selective deposition rightly (44%), where always saying “no selectivity” gets 25. What follows comes from the same states as the rates above. The precursor's uptake is how often an empty site gains it for at least a second. Where the bound molecule stays that long, every collision is assumed to count, less any that a calculated saddle before that state turns back. Otherwise it's the collisions times the chance of its likeliest reaction that leaves its central atom there. It has a range where a product can fall back or carry that atom off, or where the whole molecule, if it ignored its neighbours, would fill most sites but leaves within a second, as the further step that uses that state up takes a second or no time. Where r²SCAN+rVV10 has a by-product leave within that second, its calculated exit is the further step, and gives no range.", "log10_of_the_precursor's_uptake_on_Cu(111)_over_that_on_SiOCH": {"r²SCAN+rVV10": [3.6, 3.9, 4.0], "rev-vdW-DF2": [4.2, 3.9, "1.3 to 4.4"], "optB88-vdW": [1.9, 2.0, "-0.4 to 2.9"], "spread": [2.3, 1.9, 4.4]}, "at_400_C": "By r²SCAN+rVV10, on Cu(111) the precursor binds by 3.2 eV and stays, and is assumed to be taken up at every collision, which is an upper limit, as any barrier on its way in is left out. On SiOCH the precursor is taken up by reacting (O–H* + TiI₄ → O–TiI₃* + HI), at about 10^0 s⁻¹. Its calculated uptake is at least tenfold faster on Cu(111) by all 3 methods. It's over 1 s⁻¹ on both by r²SCAN+rVV10 and optB88-vdW."}, "run_times": {"about": "Measured hours of all the calculations that this pair draws on, most of which other records share. A card is a GPU.", "programs": ["dft", "dft", "PET-MAD-S 1.6.0", "simple-dftd3 1.7"], "r²SCAN+rVV10": {"core_hours": 832.83}, "rev-vdW-DF2": {"core_hours": 16.87}, "optB88-vdW": {"core_hours": 13.64}, "HSE06-D3(BJ)": {"core_hours": 5.77}, "ωB97M-V": {"core_hours": 25.07, "card_hours": 0.01}, "searches, and other runs": {"core_hours": 49.96, "card_hours": 0.03}}}